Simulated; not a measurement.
{"property": "capture of carriers at a defect's level", "host": "α-Al₂O₃", "formula": "Al2O3", "space_group": "R-3c", "defect": "Cl on a site of O next to F on a site of O", "symbol": "Cl_O–F_O", "level": "(+1/0)", "method": "Every value is calculated by DFT, and not measured, in our plane-wave PAW DFT code. Each is under its method's name: the screened hybrid HSE06; DD-r²SCAN, which is r²SCAN with a share of 1/ε∞ = 0.322 of unscreened exact exchange; the middle-range hybrid HISS; or plain r²SCAN, whose gap is too narrow. The cell has 190 sites, on r²SCAN's lattice, with one mean-value k-point and smooth cutoffs centred on 510 eV (HSE06 and HISS) and 570 eV (DD-r²SCAN and r²SCAN). Each charge's start came from a search of many sites, shapes and spins in r²SCAN and HSE06, on an earlier build. HSE06 relaxed those starts. To find two states that a downhill path joins, one charge's structure is then given the other charge and relaxed. Each method relaxed both states at those spins, and followed each along the line through the minima, with closed shells kept unpolarised. Lower electronic states were searched for at both minima's structures, and not at the other points. The points take a looser SCF tolerance than the default, which moved a test's energy by under 0.2 meV. Where the carrier leaves its orbital on the defect, the difference of the two curves is extended as a straight line. Levels have Kumagai and Oba's correction (Phys. Rev. B 89, 195205), and count from that method's own band edges. The ions beyond the cell are added, as a second vibration that a point charge displaces, to the relaxation energies, Huang–Rhys factors, light, barriers and cross-sections. Cross-sections follow Alkauskas, Yan and Van de Walle (Phys. Rev. B 90, 075202), on each method's anharmonic curves. All take HSE06's electron–phonon coupling with the bands within 26 meV of the edge, uncorrected for the cell's charge, and a point charge's Sommerfeld factor at HSE06's harmonic mean mass. That analysis is by our own code. There is no spin–orbit coupling, dispersion term, vibrational entropy or narrowing of the gap by vibrations.", "lab_check": {"result": "This kind missed most of the marks that were set before it was compared with measurements. Only its levels passed. The figures are HSE06's, mostly for Si, Ge and GaN, and no gate oxide or silicon nitride was checked.", "levels": "Passed in HSE06 and DD-r²SCAN, and missed in the other two. 55 of 57 were found, and missed by 0.13 eV on average (10% of the gap), and by up to 0.67. DD-r²SCAN's missed by 0.13, HISS's by 0.18 and r²SCAN's by 0.28. Differences within a host missed by 0.14 eV, which is 90% of their mean size, though those over 0.2 eV had the right sign in 93% of pairs. The only three in oxides (Ga₂O₃ and ZnO) were all about 0.4 eV too shallow (34 to 71% of their depth). HSE06's gaps of GaN and AlN are 8% too narrow, and the other hybrids' 5 to 16% too wide. Oxides' gaps may be further off.", "relaxation_energies": "Missed. 20 were too large by 0.17 eV on average (53% of the measured mean), as an offset and not a factor, and the other hybrids' were larger still. In GaN about 0.07 eV of that comes from how the measured ones are defined. Changes within a host were good to 28%, and those over 0.1 eV had the right sign in 96% of pairs. Ten phonon energies were 37% too low, largely as they leave out the ions beyond the cell.", "light": "Missed. All 16 energies were too low, by 0.45 eV on average (17%; DD-r²SCAN's missed by 12% and HISS's by 11%) and by up to 1.3 in ZnO, though changes over 0.2 eV within a host all had the right sign. Ten widths in GaN were within 11% on average, but their order was unreliable.", "cross_sections": "Missed badly. 30 of 44 got a value. The 16 that release under three times their relaxation energy were off by a median factor of 10, and by up to 10⁵. The other 14 were off by a median factor of about 6,000, and by up to 10¹⁰ or more, nearly all too low, as were all 7 at attractive centres.", "barriers": "Missed. The cross-sections' own had a value for only 11, which missed by 0.02 eV on average, or as much as their size. Of the 16 classical barriers on the curves, 8 were under 0.1 eV, and the rest were 0.12 to 2.3 eV. So a high barrier or a small cross-section here doesn't show that the real capture is slow."}, "known_error": "A random sample, of 69 levels of 25 defects, was repeated in HSE06 in a cell about twice as large, at one k-point. In gaps over 2 eV the levels moved by 0.3% of the gap on average, the relaxation energies by 1.5% of their mean and the barriers by 5% of theirs. In narrower gaps those were 1.3%, 7% and 27%, the last mostly in a few cases. Cross-sections typically moved under twofold, but at worst by over 10⁵ (in Ge). By the later, fuller set of those repeats, about one in nine distances between the minima, and one in seven Huang–Rhys factors, moved by 10% or more. Searching 26 crossings in all coordinates changed their barriers by about 20% of their mean, and lowered 5 by over 0.1 eV. In a small cell, VASP's HSE06 repeated 172 sums of the two relaxation energies to 0.3% of their mean in the wider gaps, and to 0.5% in the narrower. In one more it ended in another electronic state, and was 55% higher. A barrier that rests on an extended curve is rough. Searching 61 defects again, with three times the random moves, found a lower state at 7 of their 183 stable charges (4%).", "definitions": "Q is the mass-weighted distance along the straight line from the higher charge's minimum (x = 0) to the lower's (x = 1). A charge's relaxation energy is its energy at the other's structure above its own minimum. Its phonon energy is from the cell's curvature along Q about that minimum, and its Huang–Rhys factor counts the phonons in its relaxation. A barrier on the curves is the least classical energy at which the two states meet, with the carrier at its band's edge. Tunnelling or a crossing off the line can make a real activation energy far lower, and a repulsive centre's field adds to it. Marcus's is (released − λ)²/4λ, for the mean relaxation energy λ, where the two are within twofold. A capture is inverted if it releases more than the final charge's relaxation energy. Light's energies are vertical ones, between the level and that band's edge. They're given where they lie in the gap and both charges keep the carrier on the defect, and don't show that it glows. A width is at half height, for a Gaussian. It takes one vibration along the line for all those in the cell, and so is narrower than they would give wherever soft and stiff ones both take part. A cross-section is for direct capture by many phonons alone, into one final structure, and is the coefficient over √(3kT/m), with the density-of-states mass. It leaves out capture through excited or hydrogen-like states, other vibrations, Auger capture and light, so a real one can be far larger. The carrier is taken to be in its band, though many oxides trap holes by themselves. A host's atom between the sites, with an empty site beside it, has sometimes just swung aside by about 1 Å, with its bonds whole. A small v is a vacancy.", "notes_with_values_in_HSE06_unless_they_name_another_method": ["Some of these results are doubtful; see the notes after them."], "band_gap_eV": {"HSE06": 8.11, "DD-r²SCAN": 10.15, "HISS": 9.45, "r²SCAN": 7.15}, "level_above_valence_band_eV": {"HSE06": 6.57, "DD-r²SCAN": 7.87, "HISS": 7.4, "r²SCAN": 5.87}, "distance_between_the_minima_u½Å": {"HSE06": 4.23, "DD-r²SCAN": 4.25, "HISS": 4.35, "r²SCAN": 4.29}, "longest_move_of_an_atom_Å": {"HSE06": 0.64, "DD-r²SCAN": 0.63, "HISS": 0.65, "r²SCAN": 0.65}, "part_of_each_relaxation_energy_from_ions_beyond_the_cell_eV": 0.39, "states": [{"charge": 1, "net_spin_μB": 1, "structure_in_HSE06": "One F lies 0.59 Å from a 4-fold site of O, with 2 Al at 1.76 to 1.81 Å. One Cl lies on a 4-fold site of O, with 4 Al at 2.17 to 2.30 Å, 7 O at 2.66 to 2.79 Å and 1 F at 2.77 Å. Those two atoms are 2.77 Å apart. Only an atom's twelve nearest neighbours are counted, and others may be as near as the last.", "relaxation_energy_eV": {"HSE06": 2.47, "DD-r²SCAN": 2.6, "HISS": 2.67, "r²SCAN": 2.45}, "phonon_energy_meV": {"HSE06": 35, "DD-r²SCAN": 36, "HISS": 36, "r²SCAN": 35}, "Huang_Rhys_factor": {"HSE06": 63.0, "DD-r²SCAN": 65.0, "HISS": 66.0, "r²SCAN": 63.0}}, {"charge": 0, "net_spin_μB": 0, "structure_in_HSE06": "One F lies between the sites, with 2 Al at 1.68 to 1.90 Å. One Cl lies on a 4-fold site of O, with 4 Al at 2.17 to 2.30 Å and 7 O at 2.62 to 2.79 Å. A 4-fold site of O is empty, 1.03 Å from the F and 2.55 Å from the Cl. Those two atoms are 2.90 Å apart.", "relaxation_is_a_rough_one_from_an_extended_curve_in": "r²SCAN", "relaxation_energy_eV": {"HSE06": 1.7, "DD-r²SCAN": 1.89, "HISS": 1.95, "r²SCAN": 1.68}, "phonon_energy_meV": {"HSE06": 35, "DD-r²SCAN": 35, "HISS": 36, "r²SCAN": 35}, "Huang_Rhys_factor": {"HSE06": 41.0, "DD-r²SCAN": 46.0, "HISS": 47.0, "r²SCAN": 41.0}}], "electron_capture": {"reaction": "Cl_O–F_O(+1) + e⁻ → Cl_O–F_O(0)", "centre": "attractive", "energy_released_eV": {"HSE06": 1.55, "DD-r²SCAN": 2.28, "HISS": 2.05, "r²SCAN": 1.28}, "barrier_rests_on_an_extended_curve_in": "r²SCAN", "barrier_on_the_curves_eV": {"HSE06": 0.01, "DD-r²SCAN": 0.05, "HISS": 0.0, "r²SCAN": 0.05}, "Marcus's_barrier_eV": {"HSE06": 0.03, "DD-r²SCAN": 0.0, "HISS": 0.01, "r²SCAN": 0.07}, "emitted_light_eV": {"DD-r²SCAN": 0.39, "HISS": 0.1}, "absorbed_light_that_frees_the_carrier_eV": {"HSE06": 4.01, "DD-r²SCAN": 4.88, "HISS": 4.72, "r²SCAN": 3.73}, "doubts_on_the_cross_section": "A value over 1.1e-13 cm² passes what s-wave scattering allows at 300 K, so it only shows that the capture is very fast.", "direct_multiphonon_cross_section_at_300_K_cm²": {"HSE06": 2.8e-12, "DD-r²SCAN": 1e-12, "HISS": 3e-12, "r²SCAN": 9.5e-13}, "its_range_among_the_hybrids_in_decades": 0.5, "in_HSE06": {"coupling_eV_per_u½Å": 0.12, "coupling_taken_at": "Cl_O–F_O(0)", "Sommerfeld_factor_at_300_K": 10.0, "coefficient_at_300_K_cm³_per_s": 5.4e-05, "cross_section_cm²": {"150 K": 6.1e-12, "450 K": 1.7e-12}, "its_activation_energy_near_300_K_eV": -0.03}}, "hole_capture": {"reaction": "Cl_O–F_O(0) + h⁺ → Cl_O–F_O(+1)", "centre": "neutral", "energy_released_eV": {"HSE06": 6.57, "DD-r²SCAN": 7.87, "HISS": 7.4, "r²SCAN": 5.87}, "barrier_on_the_curves_eV": {"HSE06": "over 2.5", "DD-r²SCAN": "over 2.5", "HISS": "over 2.5"}, "Marcus's_barrier_eV": {"HSE06": 2.42, "DD-r²SCAN": "over 2.5", "HISS": "over 2.5", "r²SCAN": 1.76}, "emitted_light_eV": {"HSE06": 4.1, "DD-r²SCAN": 5.27, "HISS": 4.73, "r²SCAN": 3.42}, "its_width_at_0_K_eV": {"HSE06": 0.76, "DD-r²SCAN": 0.78, "HISS": 0.78, "r²SCAN": 0.76}, "absorbed_light_that_frees_the_carrier_eV": {"DD-r²SCAN": 9.76, "HISS": 9.34}, "direct_multiphonon_cross_section_at_300_K_cm²": {"HSE06": "under 1e-24", "DD-r²SCAN": "under 1e-24", "HISS": "under 1e-24", "r²SCAN": "under 1e-24"}, "in_HSE06": {"coupling_eV_per_u½Å": 0.0026, "coupling_taken_at": "Cl_O–F_O(+1)", "Sommerfeld_factor_at_300_K": 1.0}}, "agreement_between_methods": {"the_level_lies": {"in the gap's upper half": "HSE06, DD-r²SCAN, HISS and r²SCAN"}, "the_lower_barrier_on_the_curves_is": {"the electron's": "HSE06, DD-r²SCAN, HISS and r²SCAN"}, "the_electron's_capture_is": {"not inverted": "HSE06 and r²SCAN", "inverted": "DD-r²SCAN and HISS"}, "the_hole's_capture_is": {"inverted": "HSE06, DD-r²SCAN, HISS and r²SCAN"}, "range_of_λ_among_the_hybrids_as_percent_of_its_mean": 10}, "atoms_in_HSE06": {"orbital_that_takes_the_carrier": "By Löwdin's projections at x = 0.5 and one k-point, which can make like atoms differ, it has 26% on Al4 (mostly p), 20% on Al6 (mostly p), 11% on Al2 (mostly p), 8% on O6 (mostly p), 6% on F1 (mostly p) and 5% on O3 (mostly p), and 3% on the half of the atoms that is furthest from the defect.", "bonds_and_near_distances_that_change_most_Å_from_+1_to_0": ["Al2–O7 1.885 → 2.298", "O1–Al2 1.963 → 2.218", "Al4–O5 1.798 → 1.913", "Al2–F1 1.813 → 1.903", "Al6–O6 2.195 → 2.282", "Al2–O2 1.864 → 1.951"], "columns": "atom | place at x = 0, in Å from the defect's middle | move to x = 1, in Å | moments at x = 0 and 1, in μB", "nearest_atoms": ["F1 | -0.84 0.23 -1.07 | 0.40 0.37 -0.35 | 0.11 0.00", "Cl1 | 0.84 -0.23 1.07 | 0.00 0.02 -0.03 | 0.03 0.00", "Al1 | 0.05 1.48 -0.19 | 0.07 0.10 0.02 | 0.01 0.00", "Al2 | -2.39 -0.17 -1.93 | 0.32 -0.18 0.25 | 0.03 0.00", "Al3 | 2.73 -0.24 2.14 | -0.01 0.01 0.00 | 0.01 0.00", "Al4 | -0.01 -1.99 0.10 | -0.14 0.11 -0.07 | 0.22 0.00", "Al5 | 0.05 1.28 2.62 | 0.00 0.00 -0.01 | 0.00 0.00", "O1 | -1.62 1.09 -3.23 | -0.01 0.01 -0.07 | 0.00 0.00", "O2 | -3.06 1.33 -1.03 | 0.11 -0.07 0.03 | 0.00 0.00", "Al6 | 0.09 -1.66 -2.44 | -0.02 0.02 0.01 | 0.22 0.00", "O3 | 1.61 -1.70 -1.06 | -0.06 0.04 -0.03 | 0.09 0.00", "O4 | -1.58 -1.46 -3.19 | 0.01 -0.04 -0.07 | 0.03 0.00", "O5 | 1.02 -3.05 1.13 | -0.04 0.05 -0.03 | 0.00 0.00", "O6 | -0.75 -3.13 -1.04 | 0.00 -0.08 0.05 | 0.10 0.00", "O7 | -3.78 -0.21 -3.20 | 0.00 -0.01 -0.01 | 0.00 0.00"]}, "curves_in_HSE06": {"columns": "x | Q in u½Å | the cell's energy in eV above its own minimum, of Cl_O–F_O(+1) | of Cl_O–F_O(0). Brackets mark a point that the curve leaves out, as one charge's electrons are changing their state there or before it, and a dash one that wasn't obtained.", "points": ["-0.84 | -3.56 | 2.637 | (4.404)", "-0.65 | -2.74 | 1.432 | (3.198)", "-0.45 | -1.91 | 0.633 | (2.357)", "-0.25 | -1.05 | 0.174 | (1.781)", "0.00 | 0.00 | 0.000 | 1.303", "0.17 | 0.71 | 0.066 | 1.030", "0.33 | 1.41 | 0.247 | 0.756", "0.50 | 2.12 | 0.532 | 0.483", "0.67 | 2.82 | 0.921 | 0.241", "0.83 | 3.53 | 1.428 | 0.066", "1.00 | 4.23 | 2.072 | 0.000", "1.25 | 5.28 | 3.320 | 0.177", "1.45 | 6.14 | 4.619 | 0.624", "1.66 | 7.02 | 6.237 | 1.419", "1.87 | 7.91 | 8.175 | 2.621"]}, "host_crystal": {"primitive_cell_Å": ["-4.7596 0.0000 0.0000", "2.3798 -4.1219 0.0000", "-2.3798 1.3740 4.3321"], "supercell_matrix": [[-2, -3, -1], [0, 2, -1], [3, 0, -1]], "nearest_image_Å": 12.7, "means_over_directions_in_r²SCAN": {"optical_permittivity": 3.1, "static_permittivity": 10.1, "mean_longitudinal_optical_phonon_meV": 108}, "masses_of_one_band_and_valley_in_HSE06": {"electron": {"density_of_states": 0.38, "harmonic_mean": 0.38}, "hole": {"density_of_states": 2.1, "harmonic_mean": 0.9}}}, "notes_on_the_results": {"notes_with_values_in_HSE06_unless_they_name_another_method": ["Cl_O–F_O(+1) is never the lowest charge (a negative U), by at least 0.41 eV: +2 and 0 are equal at 6.81 eV from the valence band's edge.", "This Cl_O–F_O(0) lies 0.16 eV above the lowest that was found at that charge, and so is metastable. The level between the two charges' lowest states is at 6.41 eV from the valence band's edge.", "In Cl_O–F_O(0), F has left its site.", "In HSE06, DD-r²SCAN, HISS and r²SCAN an atom moves by over 0.6 Å, so one straight vibration describes the change only roughly."]}, "run_times": ["HSE06 relaxation and search for lower electronic states in our DFT code, 4 runs (190 atoms): 19 to 41 s each on one H100.", "HSE06 in our DFT code: both charges' relaxations, the points of both curves, and the searches for lower electronic states (190 atoms): 156 s on one H100.", "HSE06 relaxation of the perfect supercell, and band edges in the primitive cell, in our DFT code (190 atoms): 22 s on one H200.", "HSE06 electron–phonon couplings with the band edges in our DFT code (190 atoms): 117 s on one H100.", "DD-r²SCAN in our DFT code: both charges' relaxations, the points of both curves, and the searches for lower electronic states (190 atoms): 232 s on one H100.", "DD-r²SCAN relaxation of the perfect supercell, and band edges in the primitive cell, in our DFT code (190 atoms): 15 s on one H100.", "HISS in our DFT code: both charges' relaxations, the points of both curves, and the searches for lower electronic states (190 atoms): 223 s on one H100.", "HISS relaxation of the perfect supercell, and band edges in the primitive cell, in our DFT code (190 atoms): 28 s on one H200.", "r²SCAN in our DFT code: both charges' relaxations, the points of both curves, and the searches for lower electronic states (190 atoms): 840 s on 32 vCPUs (Intel Xeon 6975P-C).", "r²SCAN relaxation of the perfect supercell, and band edges in the primitive cell, in our DFT code (190 atoms): 20 s on 32 vCPUs (Intel Xeon)."]}